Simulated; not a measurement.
{"formula": "LiEuCo4P4", "space_group": "P4/mmm", "property": "orbital make-up of the electronic states", "method": {"name": "r²SCAN, with Löwdin's projections of the states", "program": "our DFT code", "known_error": "In our tests on 61 crystals, our DFT code and VASP agreed within 0.05 eV on a centre and 1 point on a share nine times in ten, but another choice of orbitals often changes a share by 10 to 60% of itself, and typically moves a centre by 0.1 eV, or by 0.3 for an early metal's d and 0.7 for a metal's p."}, "notes": ["Our DFT code projects the states on free atoms' orbitals, made orthogonal by Löwdin's method, and our own script averages over energy, so counts and shares are approximate.", "A shell's centre is the mean energy of the middle 80% of its filled states, over all its element's atoms, and its marks are the means around their 10% and 90% points. Its count includes its share of the bonds, so a formally empty shell has one too.", "Energies are from the Fermi level, and states are counted down to −12 eV, or −17 for Eu 5d and P 3p. A shell may have gaps between its marks, so its centre is a mean and needn't be a level. Weight in a distant band can pull a mark far out, and the centre too.", "Densities of states are of both spins, and are converged to about 5%, except beside narrow peaks and in dips. Those at the Fermi level are averaged over about 0.1 eV, so beside a steep edge they take in its tail.", "The rest of the states lies in shells that aren't named, such as most elements' outer s, or in no orbital, as between the atoms. Most metals' empty p shells aren't projected on, so their neighbours' counts and shares take in part of that weight.", "The d shell of Eu is wide enough to take in part of the neighbours' states, so its weight in the filled states and at the Fermi level can be too high.", "These states are calculated without spin–orbit coupling, which would split Eu 4f.", "The remaining notes are on the crystal's structure and ground state.", "r²SCAN puts Eu's filled 4f levels too high, which narrows the gap of a compound of divalent Eu or closes it, and its volume can be 5% too small. r²SCAN puts the magnetic metals Cr, Fe and Co too low in energy beside many of their compounds, so one that has been made can seem unstable, most of all where that element is among its competing phases.", "r²SCAN can give a metal moments that are too large, or that the real one lacks, and can choose the wrong order."], "values": {"filled_shells": {"Eu 5d": {"electrons_per_atom": 1.9, "centre_eV": null, "lower_mark_eV": null, "upper_mark_eV": -0.4}, "Eu 4f": {"electrons_per_atom": 6.8, "centre_eV": -0.6, "lower_mark_eV": -0.8, "upper_mark_eV": -0.4}, "Co 3d": {"electrons_per_atom": 8.0, "centre_eV": -2.36, "lower_mark_eV": -4.8, "upper_mark_eV": -0.8}, "P 3p": {"electrons_per_atom": 3.7, "centre_eV": -4.87, "lower_mark_eV": -7.1, "upper_mark_eV": -2.2}}, "states_at_the_fermi_level_per_eV_per_atom": 0.59, "mean_states_per_eV_per_atom_in_ranges_from_the_fermi_level": {"−1.5 to 0 eV": 1.17, "−0.3 to 0 eV": 0.67, "0 to 0.3 eV": 0.54, "0 to 1.5 eV": 0.54}, "shares_at_the_fermi_level_percent": {"Co 3d": 52, "P 3p": 19, "Eu 4f": 11, "Eu 5d": 8, "the rest": 10}, "states_at_the_fermi_level_per_eV_per_atom_of_its_element": {"Eu 5d": 0.47, "Eu 4f": 0.66, "Co 3d": 0.77, "P 3p": 0.28}}, "structure": {"cell": {"a": 3.699, "c": 10.13}, "sites": [["Li", "1a", 0, 0, 0], ["Eu", "1d", 0.5, 0.5, 0.5], ["Co", "4i", 0, 0.5, 0.2239], ["P", "2g", 0, 0, 0.3399], ["P", "2h", 0.5, 0.5, 0.1107]], "relaxed_in": "r²SCAN", "starting_structure": "a guess, made by putting other elements into another crystal's structure, and relaxing or resizing it with learned potentials"}, "ground_state": {"method": "r²SCAN", "program": "our DFT code", "energy_above_hull_meV_per_atom": 8, "magnetic_order": "ferromagnetic"}, "notes_on_the_results": {"notes": ["Part of Eu 5d lies far down, among the s bands, which pull its lower mark down to −11.7 eV, and can pull its centre too, which comes out at −4.14 eV, so neither is given as a value.", "Within 1.5 eV of the Fermi level the density of states, per eV and atom and averaged over about 0.1 eV, is highest (2.54) at −0.60 eV. It stays above half of that from −0.78 to −0.43 eV. Within 1.5 eV of the Fermi level it is lowest (0.37) at +1.45 eV."]}, "run_times": {"this_property": ["Our DFT code, r²SCAN single point with density of states (10 atoms, 400 k-points, 2,268-point k-mesh for the density of states, spin-polarised): 58 s on 16 vCPUs (Intel Xeon)."]}}